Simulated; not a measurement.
{"series": "Ions by the loss of all but CN from the nitriles XCN, in the gas", "what_changes": "the group X", "about": "These values are gathered from the members' own records, and the series may have further members that aren't given here. A pair of members is compared in the methods that have both. The methods disagree on it if two put it in opposite orders, each by more than any stated margin, and it's otherwise too close to tell if one is within that margin. Signs are counted likewise. A percentage is null where the mean size is within the margin. Agreement between methods doesn't show that they're right.", "quantities": [{"quantity": "the threshold at 0 K of dissociative attachment, with the electron on what is lost, in eV", "methods_and_checks": ["A threshold is the least energy that an electron has to bring for the parts at rest, with no barrier or resonance calculated, and a negative one means that the step gives out energy. Single points in PySCF, in a triple-zeta basis with diffuse functions (quadruple zeta for CCSD(T)), on ωB97X-D3(BJ) structures, with a shared spin–orbit shift and, unless the value is vertical, zero-point energy. A member may never have been made. Each ion has the lowest form that any start reached. Other isomers weren't searched for, and may lie lower. Thresholds of attachment aren't checked against measurements."], "members": [{"member": "e⁻ + HCN → CN + H⁻", "ωB97M-V": 4.88, "PBE0-D3(BJ)": 4.84, "r²SCAN-D4": 4.63, "B2GP-PLYP-D3(BJ)": 5.0, "CCSD(T)": 4.66}, {"member": "e⁻ + FCN → CN + F⁻", "ωB97M-V": 2.17, "PBE0-D3(BJ)": 2.19, "r²SCAN-D4": 2.01, "B2GP-PLYP-D3(BJ)": 2.0, "CCSD(T)": 1.85}, {"member": "e⁻ + ClCN → CN + Cl⁻", "ωB97M-V": 1.05, "PBE0-D3(BJ)": 1.07, "r²SCAN-D4": 0.87, "B2GP-PLYP-D3(BJ)": 0.97, "CCSD(T)": 0.78}, {"member": "e⁻ + BrCN → CN + Br⁻", "ωB97M-V": 0.72, "PBE0-D3(BJ)": 0.71, "r²SCAN-D4": 0.51, "B2GP-PLYP-D3(BJ)": 0.65, "CCSD(T)": 0.45}, {"member": "e⁻ + ICN → CN + I⁻", "ωB97M-V": 0.55, "PBE0-D3(BJ)": 0.52, "r²SCAN-D4": 0.32, "B2GP-PLYP-D3(BJ)": 0.53, "CCSD(T)": 0.31}, {"member": "e⁻ + MeCN → CN + CH3⁻", "ωB97M-V": 5.48, "PBE0-D3(BJ)": 5.48, "r²SCAN-D4": 5.21, "B2GP-PLYP-D3(BJ)": 5.43, "CCSD(T)": 5.15}], "agreement": {"margin": 0.05, "all methods": {"on_each_member's_sign": {"agree": 6, "disagree": 0}, "on_each_pair's_order": {"agree": 15, "disagree": 0}}, "PBE0-D3(BJ) against ωB97M-V": {"on_each_member's_sign": {"agree": 6, "disagree": 0}, "on_each_pair's_order": {"agree": 15, "disagree": 0}, "mean_difference": -0.00667, "mean_absolute_difference_as_percent_of_the_mean_size": 0.8, "mean_absolute_difference_in_changes_between_members_as_percent_of_their_mean_size": 1.2}, "r²SCAN-D4 against ωB97M-V": {"on_each_member's_sign": {"agree": 6, "disagree": 0}, "on_each_pair's_order": {"agree": 15, "disagree": 0}, "mean_difference": -0.217, "mean_absolute_difference_as_percent_of_the_mean_size": 8.8, "mean_absolute_difference_in_changes_between_members_as_percent_of_their_mean_size": 2.0}, "B2GP-PLYP-D3(BJ) against ωB97M-V": {"on_each_member's_sign": {"agree": 6, "disagree": 0}, "on_each_pair's_order": {"agree": 15, "disagree": 0}, "mean_difference": -0.045, "mean_absolute_difference_as_percent_of_the_mean_size": 3.4, "mean_absolute_difference_in_changes_between_members_as_percent_of_their_mean_size": 4.3}, "CCSD(T) against ωB97M-V": {"on_each_member's_sign": {"agree": 6, "disagree": 0}, "on_each_pair's_order": {"agree": 15, "disagree": 0}, "mean_difference": -0.275, "mean_absolute_difference_as_percent_of_the_mean_size": 11.1, "mean_absolute_difference_in_changes_between_members_as_percent_of_their_mean_size": 2.1}}}, {"quantity": "the threshold at 0 K of dissociative ionisation, in eV", "methods_and_checks": ["A threshold is the least energy that an electron has to bring for the parts at rest, with no barrier or resonance calculated, and a negative one means that the step gives out energy. Single points in PySCF, in a triple-zeta basis with diffuse functions (quadruple zeta for CCSD(T)), on ωB97X-D3(BJ) structures, with a shared spin–orbit shift and, unless the value is vertical, zero-point energy. A member may never have been made. Each ion has the lowest form that any start reached. Other isomers weren't searched for, and may lie lower. The check that follows covers only the members that are marked as within it. On 16 measured thresholds of dissociative ionisation (of halomethanes, three hydrides and three carbonyls), ωB97M-V is off by a mean of 0.25 eV (2.1%), which passes the limit of 3% that was set beforehand, as do its trends."], "members": [{"member": "e⁻ + HCN → CN⁺ + H + 2 e⁻", "note": "It's within the check.", "ωB97M-V": 19.48, "PBE0-D3(BJ)": 19.32, "r²SCAN-D4": 19.21, "B2GP-PLYP-D3(BJ)": 19.52, "CCSD(T)": 19.38}, {"member": "e⁻ + FCN → CN⁺ + F + 2 e⁻", "note": "It's within the check.", "ωB97M-V": 19.35, "PBE0-D3(BJ)": 19.32, "r²SCAN-D4": 19.2, "B2GP-PLYP-D3(BJ)": 19.36, "CCSD(T)": 19.19}, {"member": "e⁻ + ClCN → CN⁺ + Cl + 2 e⁻", "note": "It's within the check.", "ωB97M-V": 18.48, "PBE0-D3(BJ)": 18.5, "r²SCAN-D4": 18.35, "B2GP-PLYP-D3(BJ)": 18.49, "CCSD(T)": 18.3}, {"member": "e⁻ + BrCN → CN⁺ + Br + 2 e⁻", "note": "It's within the check.", "ωB97M-V": 17.79, "PBE0-D3(BJ)": 17.87, "r²SCAN-D4": 17.74, "B2GP-PLYP-D3(BJ)": 17.89, "CCSD(T)": 17.7}, {"member": "e⁻ + ICN → CN⁺ + I + 2 e⁻", "note": "It's within the check.", "ωB97M-V": 17.32, "PBE0-D3(BJ)": 17.39, "r²SCAN-D4": 17.23, "B2GP-PLYP-D3(BJ)": 17.45, "CCSD(T)": 17.25}, {"member": "e⁻ + C2N2 → CN⁺ + CN + 2 e⁻", "note": "It's within the check. ωB97M-V is 0.37 eV from CCSD(T) for this value, so the main value is unsure.", "ωB97M-V": 20.21, "PBE0-D3(BJ)": 20.15, "r²SCAN-D4": 19.86, "B2GP-PLYP-D3(BJ)": 20.27, "CCSD(T)": 19.83}, {"member": "e⁻ + MeCN → CN⁺ + CH3 + 2 e⁻", "note": "It's within the check.", "ωB97M-V": 19.38, "PBE0-D3(BJ)": 19.31, "r²SCAN-D4": 18.99, "B2GP-PLYP-D3(BJ)": 19.39, "CCSD(T)": 19.2}], "agreement": {"margin": 0.05, "all methods": {"on_each_member's_sign": {"agree": 7, "disagree": 0}, "on_each_pair's_order": {"agree": 18, "disagree": 0, "too_close_to_tell": 3}}, "PBE0-D3(BJ) against ωB97M-V": {"on_each_member's_sign": {"agree": 7, "disagree": 0}, "on_each_pair's_order": {"agree": 18, "disagree": 0, "too_close_to_tell": 3}, "mean_difference": -0.0214, "mean_absolute_difference_as_percent_of_the_mean_size": 0.4, "mean_absolute_difference_in_changes_between_members_as_percent_of_their_mean_size": 8.3}, "r²SCAN-D4 against ωB97M-V": {"on_each_member's_sign": {"agree": 7, "disagree": 0}, "on_each_pair's_order": {"agree": 19, "disagree": 0, "too_close_to_tell": 2}, "mean_difference": -0.204, "mean_absolute_difference_as_percent_of_the_mean_size": 1.1, "mean_absolute_difference_in_changes_between_members_as_percent_of_their_mean_size": 13.0}, "B2GP-PLYP-D3(BJ) against ωB97M-V": {"on_each_member's_sign": {"agree": 7, "disagree": 0}, "on_each_pair's_order": {"agree": 20, "disagree": 0, "too_close_to_tell": 1}, "mean_difference": 0.0514, "mean_absolute_difference_as_percent_of_the_mean_size": 0.3, "mean_absolute_difference_in_changes_between_members_as_percent_of_their_mean_size": 4.6}, "CCSD(T) against ωB97M-V": {"on_each_member's_sign": {"agree": 7, "disagree": 0}, "on_each_pair's_order": {"agree": 20, "disagree": 0, "too_close_to_tell": 1}, "mean_difference": -0.166, "mean_absolute_difference_as_percent_of_the_mean_size": 0.9, "mean_absolute_difference_in_changes_between_members_as_percent_of_their_mean_size": 9.2}}}, {"quantity": "the threshold at 0 K of dissociative attachment, with the electron on what remains, in eV", "methods_and_checks": ["A threshold is the least energy that an electron has to bring for the parts at rest, with no barrier or resonance calculated, and a negative one means that the step gives out energy. Single points in PySCF, in a triple-zeta basis with diffuse functions (quadruple zeta for CCSD(T)), on ωB97X-D3(BJ) structures, with a shared spin–orbit shift and, unless the value is vertical, zero-point energy. A member may never have been made. Each ion has the lowest form that any start reached. Other isomers weren't searched for, and may lie lower. Thresholds of attachment aren't checked against measurements."], "members": [{"member": "e⁻ + HCN → CN⁻ + H", "ωB97M-V": 1.46, "PBE0-D3(BJ)": 1.53, "r²SCAN-D4": 1.53, "B2GP-PLYP-D3(BJ)": 1.51, "CCSD(T)": 1.53}, {"member": "e⁻ + FCN → CN⁻ + F", "ωB97M-V": 1.33, "PBE0-D3(BJ)": 1.52, "r²SCAN-D4": 1.51, "B2GP-PLYP-D3(BJ)": 1.35, "CCSD(T)": 1.33}, {"member": "e⁻ + ClCN → CN⁻ + Cl", "ωB97M-V": 0.45, "PBE0-D3(BJ)": 0.7, "r²SCAN-D4": 0.66, "B2GP-PLYP-D3(BJ)": 0.48, "CCSD(T)": 0.45}, {"member": "e⁻ + BrCN → CN⁻ + Br", "ωB97M-V": -0.24, "PBE0-D3(BJ)": 0.08, "r²SCAN-D4": 0.05, "B2GP-PLYP-D3(BJ)": -0.11, "CCSD(T)": -0.15}, {"member": "e⁻ + ICN → CN⁻ + I", "ωB97M-V": -0.7, "PBE0-D3(BJ)": -0.4, "r²SCAN-D4": -0.45, "B2GP-PLYP-D3(BJ)": -0.55, "CCSD(T)": -0.6}, {"member": "e⁻ + C2N2 → CN⁻ + CN", "ωB97M-V": 2.18, "PBE0-D3(BJ)": 2.35, "r²SCAN-D4": 2.17, "B2GP-PLYP-D3(BJ)": 2.27, "CCSD(T)": 1.98}, {"member": "e⁻ + MeCN → CN⁻ + CH3", "ωB97M-V": 1.35, "PBE0-D3(BJ)": 1.52, "r²SCAN-D4": 1.3, "B2GP-PLYP-D3(BJ)": 1.38, "CCSD(T)": 1.35}], "agreement": {"margin": 0.05, "all methods": {"on_each_member's_sign": {"agree": 6, "disagree": 1}, "on_each_pair's_order": {"agree": 18, "disagree": 0, "too_close_to_tell": 3}}, "PBE0-D3(BJ) against ωB97M-V": {"on_each_member's_sign": {"agree": 6, "disagree": 1}, "on_each_pair's_order": {"agree": 18, "disagree": 0, "too_close_to_tell": 3}, "mean_difference": 0.21, "mean_absolute_difference_as_percent_of_the_mean_size": 19.1, "mean_absolute_difference_in_changes_between_members_as_percent_of_their_mean_size": 8.4}, "r²SCAN-D4 against ωB97M-V": {"on_each_member's_sign": {"agree": 6, "disagree": 0, "too_close_to_tell": 1}, "on_each_pair's_order": {"agree": 19, "disagree": 0, "too_close_to_tell": 2}, "mean_difference": 0.134, "mean_absolute_difference_as_percent_of_the_mean_size": 13.7, "mean_absolute_difference_in_changes_between_members_as_percent_of_their_mean_size": 13.0}, "B2GP-PLYP-D3(BJ) against ωB97M-V": {"on_each_member's_sign": {"agree": 7, "disagree": 0}, "on_each_pair's_order": {"agree": 20, "disagree": 0, "too_close_to_tell": 1}, "mean_difference": 0.0714, "mean_absolute_difference_as_percent_of_the_mean_size": 6.5, "mean_absolute_difference_in_changes_between_members_as_percent_of_their_mean_size": 5.0}, "CCSD(T) against ωB97M-V": {"on_each_member's_sign": {"agree": 7, "disagree": 0}, "on_each_pair's_order": {"agree": 20, "disagree": 0, "too_close_to_tell": 1}, "mean_difference": 0.00857, "mean_absolute_difference_as_percent_of_the_mean_size": 6.0, "mean_absolute_difference_in_changes_between_members_as_percent_of_their_mean_size": 8.9}}}]}